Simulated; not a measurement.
{"formula": "Mo2Cr3C2", "space_group": "C2/m", "property": "plasma frequency and Fermi velocity", "method": {"name": "r²SCAN", "program": "The DFT code and BoltzTraP2 26.3.1", "known_error": "In our tests on 28 metals, its plasma frequencies missed the measured ones by 13% in the median and were mostly too high, most of all in the magnets Fe and FeSn, at 1.7 and 2.6 times the measured."}, "notes": ["BoltzTraP2 interpolated the bands from 765 irreducible k-points. The sums over the Fermi surface are at 300 K, without spin–orbit coupling. The plasma frequency is Drude's, unscreened. All electrons are taken to have one mean free path λ, which isn't calculated. Correlations that make electrons heavier are left out.", "These are the figures of the magnetic order that is given, and can change much with that order.", "The remaining notes are on the crystal's structure and ground state.", "r²SCAN puts the magnetic metals Cr, Fe and Co too low in energy beside many of their compounds, so one that has been made can seem unstable, most of all where that element is among its competing phases."], "caution": "The crystal's structure or ground state is in some doubt; see the notes after the results.", "structure": {"cell": {"a": 8.468, "b": 2.852, "c": 6.698, "beta": 114.85}, "sites": [["Mo", "4i", 0.3375, 0, 0.2093], ["Cr", "2a", 0, 0, 0], ["Cr", "4i", 0.125, 0, 0.4391], ["C", "4i", 0.3591, 0, 0.7624]], "relaxed_in": "r²SCAN", "starting_structure": "a calculated one from the Alexandria database"}, "values": {"plasma_frequency_eV": 3.52, "rms_fermi_velocity_1e5_m_per_s": 2.88, "resistivity_times_mean_free_path_1e-16_ohm_m2": 12.3, "lowest_plasma_frequency_eV": 2.9, "highest_plasma_frequency_eV": 3.93, "resistivity_times_mean_free_path_along_best_axis_1e-16_ohm_m2": 10.1, "resistivity_times_mean_free_path_along_worst_axis_1e-16_ohm_m2": 16.6, "spin_polarisation_of_current_percent": 10}, "ground_state": {"method": "r²SCAN", "program": "dft", "energy_above_hull_meV_per_atom": 139, "magnetic_order": "ferromagnetic", "kind_of_order_is_decided_in_this_method": false}, "notes_on_the_results": {"notes": ["The plasma frequency is 3.93 eV normal to the ab plane, 3.65 along b and 2.90 along a, with a root mean square of 3.52.", "The resistivity times λ is 10.1 × 10⁻¹⁶ Ω m² normal to the ab plane, 11.8 along b and 16.6 along a, with a harmonic mean of 12.3.", "The mean plasma frequency is 2.61 eV for the majority spin and 2.36 eV for the minority spin, which add in squares. In these sums the two spins have 0.35 and 0.25 states per eV and atom, with root-mean-square velocities of 2.81 and 2.97 × 10⁵ m/s. With one relaxation time, the current's spin polarisation is 10%, in favour of the majority spin.", "The remaining notes are on the crystal's structure and ground state.", "The magnetic order is undecided, since the lowest states are too close to rank with confidence. DFT often gives a metal weak moments that the real one lacks, so this one's may not be real."]}, "run_times": {"this_property": ["r²SCAN single point with band energies, 3 runs (7 atoms, 1,152 k-points, spin-polarised): from 19 s (bands at 320 k-points) to 24 s (bands at 765 k-points) on 16 vCPUs (AMD EPYC), summing to 64 s.", "BoltzTraP2, band interpolation and Boltzmann transport, 2 runs (7 atoms, 11 bands): 6 s (262 irreducible k-points) and 7 s (765 irreducible k-points) on 4 vCPUs (Intel Xeon).", "Together these used 18 vCPU-minutes."]}}